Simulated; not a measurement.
{"formula": "HoFeSi", "space_group": "P4/nmm", "property": "optical response and colour of a metal", "method": {"name": "r²SCAN", "program": "our DFT code", "known_error": "In our tests on 21 metals, its reflectance near 633 nm missed the measured one by 4 percentage points in the median, but by 19 to 28 in copper, TiN and AuAl₂, and in an earlier test by 38 in VN."}, "notes": ["The spectrum is that of independent particles, without local fields or spin–orbit coupling. The free electrons' damping isn't calculated, but taken as 0.1 eV. The transitions between bands are smeared by 0.1 eV, and their lifetimes, which would smooth peaks and dips, are left out.", "A reflectance is a flat surface's at normal incidence, and the colour is that of its mirror reflection in daylight. They and ε are means over polarisations. The film is free-standing and has that mean ε, and the sunlight is AM1.5G. The sphere is far smaller than the wavelength, and a value for a range is a mean over photon energy. The dip is the lowest clear local minimum from 390 to 750 nm, and its place is only rough.", "These are the figures of the magnetic order that is given, and can change much with that order. The plasma energy and colour can be far off if the moments are false. The 4f electrons of Ho are held in the core, so every transition from or to them is missing.", "The lowest plasmon is taken as the first energy at which ε₁ rises through zero with an ε₂ under 2, or under 5 if that zero is sharp. The strongest peak of energy loss can lie far higher. Over 8 eV ε₁ often grazes zero, so the plasmon can be many eV wide, and another zero could have counted. Its energy hasn't been tested against measurement.", "The remaining notes are on the crystal's structure and ground state.", "Ho is calculated as trivalent, with its 4f electrons held in the core, so their moment and levels are left out. Its PAW file is pslibrary's, regenerated with an added f projector that was set by agreement with VASP.", "r²SCAN puts the magnetic metals Cr, Fe and Co too low in energy beside many of their compounds, so one that has been made can seem unstable, most of all where that element is among its competing phases.", "r²SCAN can give a metal moments that are too large, or that the real one lacks, and can choose the wrong order."], "caution": "The crystal's structure or ground state is in some doubt; see the notes after the results.", "values": {"unscreened_plasma_energy_of_free_electrons_eV": 2.77, "least_unscreened_plasma_energy_over_polarisations_eV": 1.81, "polarisation_of_plasmon_and_onset": "across c", "lowest_plasmon_eV": 16.32, "interband_onset_eV": null, "reflectance_percent": {"450 nm": 40, "550 nm": 41, "633 nm": 48, "650 nm": 49}, "permittivity_at_633_nm": {"ε1": 1.3, "ε2": 14}, "dip_in_reflectance": {"wavelength_nm": 420, "reflectance_percent": 37}, "interband_ε2": {"0.5 eV": 34, "0.75 eV": 38, "1 eV": 33, "1.25 eV": 23, "1.5 eV": 19, "2 eV": 14, "3 eV": 10, "5 eV": 8.1}, "colour_CIELAB": {"L*": 71, "a*": 6, "b*": 4, "C*": 7}, "sunlight_absorbed_by_an_opaque_piece_percent": 50, "daylight_through_a_10_nm_film_percent": 36, "width_of_hyperbolic_range_eV": 0.0, "absorption_of_a_small_sphere_in_water_um2_per_um3": {"400 to 700 nm": 18, "700 to 1350 nm": 6.4}, "mean_interband_ε2_from_800_to_2500_nm": 30}, "structure": {"origin_choice": 2, "cell": {"a": 3.913, "c": 7.06}, "sites": [["Ho", "2c", 0.25, 0.25, 0.334], ["Fe", "2a", 0.75, 0.25, 0], ["Si", "2c", 0.25, 0.25, 0.7822]], "relaxed_in": "r²SCAN", "starting_structure": "a calculated one from the Materials Project"}, "ground_state": {"method": "r²SCAN", "program": "our DFT code", "energy_above_hull_meV_per_atom": 43, "magnetic_order_without_4f_moments": "ferromagnetic"}, "notes_on_the_results": {"notes": ["The free electrons' plasma energy is 2.77 eV (3.1 across c and 1.8 along c). The plasmon is given for light polarised across c, where the crystal conducts best. That polarisation's ε₁ first rises through zero at 0.50 eV, but with an ε₂ of 36 that is too damped to count as a plasmon. The lowest zero that is sharp, or has little loss, is the plasmon at 16.32 eV.", "Up to 8 eV, the mean ε₂ of the transitions between bands has a local peak of 40 at 0.7 eV. For light polarised across c, the ε₂ of the transitions between bands is already over 1 at 0.3 eV, the lowest energy that is looked at, so no onset is given. A clear window, in which it stays under 1 just above the plasmon, is looked for only where the plasmon lies under 5 eV.", "At 633 nm, by axis, ε is 3.9 + 16i across c and −4.1 + 11i along c. Depending on the polarisation, it reflects 46% across c and 53% along c, a contrast of 7 points.", "The absorption of a small sphere of it in water has no strong, clear peak between 0.5 and 5 eV, but rises to 49 μm² per μm³ by 5 eV. The sphere's plasmon needs ε₁ near −3.5 and a small ε₂.", "From 1.06 eV to 2.29 eV, ε₁ is negative for one polarisation and positive for another, and that is the widest of several such stretches. But to count as hyperbolic it has to be larger in size than ε₂ in both, and no such range is 0.05 eV wide. Within that stretch it comes nearest at 1.76 eV, where ε is 5.1 + 16i across c and −6.9 + 15i along c.", "The remaining notes are on the crystal's structure and ground state.", "Learned potentials relaxed some other structures of this formula and put them higher, and DFT didn't calculate them, so one may still be lower."]}, "run_times": {"this_property": ["Our DFT code, r²SCAN single point with independent-particle optics (6 atoms, 810 k-points, 53 empty bands, spin-polarised): 17 min on 4 vCPUs (AMD EPYC)."]}}